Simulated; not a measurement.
{"formula": "NaFePO4", "space_group": "Pnma", "property": "lattice thermal conductivity", "of": {"temperature_K": 600}, "method": {"name": "the phonons' Boltzmann equation with three-phonon, four-phonon and isotope scattering but none by spins, and wave-like tunnelling between branches, on forces from r²SCAN+U", "program": "The DFT code, phono3py 4.13 and FourPhonon 1.3, with our own scripts for the force constants", "known_error": "In our test of r²SCAN near 300 K on 7 crystals with such strongly damped phonons, it was typically a factor of 1.4 from the measured value, and mostly too low. None of those was a metal or a magnet, or held hydrogen."}, "notes": ["The conductivity is a mean over directions, for the perfect lattice as it is at 0 K, whether or not that survives to this temperature.", "The force constants were fitted to the forces in 50 randomly displaced supercells, with Born charges found by perturbation theory with PBEsol+U, on the crystal as relaxed in that, with a U of 3.5 eV on Fe.", "The forces are those of the antiferromagnetic state that was calculated, at 0 K. Heat that the spins carry is left out, and so is their scattering of phonons. That scattering would lower the lattice's part, above all where the spins are disordered. In our test at 300 K, MnF₂, MnO and MnTe, and NiO and Fe₂O₃ with a U, came out at 0.7 to 1.4 times their measured conductivities, but Cr₂O₃ at 3.4 times.", "The strongest bonds set the cubic forces' share, which says little of a loosely held atom.", "The carriers' medians are weighted by the heat that each mode carries, and that of the free path needn't be the product of the other two. These medians follow whichever modes still carry the heat, so more scattering can raise them.", "Branches are counted from the lowest at each wavevector.", "The phonons' mesh has 189 wavevectors, and a listed mode's share of the heat is that of all its equivalent wavevectors together. The modes nearest Γ also stand for the longer waves that the mesh misses, so their shares, and those of the lowest frequencies, depend on the mesh. The four-phonon rates are sampled at random, so the lifetime and share of a mode that is scattered mostly that way can be far off.", "Tunnelling between branches is in the conductivity, and is left out of the shares of the heat and of the medians.", "An element's sites are numbered in the order in which the structure lists them.", "The heat capacity and the diffusivity too are the vibrations' alone.", "Wavevectors q are in the reciprocal axes of the conventional cell.", "The remaining notes are on the crystal's structure and ground state.", "A real form can lie above another if it is made at high pressure or temperature. DFT can also misrank two forms, as r²SCAN puts rutile above anatase, and hcp Co above bcc.", "In our tests on oxides, the gap in r²SCAN with a U missed measured ones by 0.5 eV on average, and was about as often too wide as too narrow.", "r²SCAN+U can choose the wrong magnetic order, or give one to a crystal that really has none."], "caution": "Some of these results are doubtful; see the notes after them.", "values": {"conductivity_W_per_m_K": 2.0, "conductivity_by_axis_W_per_m_K": {"a": 1.6, "b": 2.5, "c": 2.0}, "isotopically_pure_conductivity_W_per_m_K": 2.1, "conductivity_in_100_nm_grains_W_per_m_K": 1.9, "conductivity_by_axis_within_one_100_nm_grain_W_per_m_K": {"a": 1.4, "b": 2.4, "c": 1.9}, "frequency_below_which_heat_is_carried_in_100_nm_grains_cm-1": {"50%": 83, "90%": 274}, "percent_of_heat_by_the_lowest_three_branches_in_100_nm_grains": 53, "lattice_thermal_diffusivity_mm2_per_s": 0.64, "isochoric_heat_capacity_MJ_per_m3_K": 3.21, "heat_carriers": {"median_free_path_nm": 5.8, "median_speed_km_per_s": 3.0, "median_lifetime_ps": 1.7, "percent_of_heat_capacity_that_carries_half_the_heat": 0.98}, "frequency_below_which_heat_is_carried_cm-1": {"50%": 78, "90%": 254}, "percent_of_heat_by_frequency_cm-1": {"0 to 100": 65, "100 to 200": 21, "200 to 300": 6, "300 to 400": 1, "400 to 500": 1, "500 to 600": 1, "600 to 700": 0, "700 to 800": 0, "800 to 900": 0, "900 to 1000": 2, "over 1000": 4}, "percent_of_heat_by_branch": {"1": 22, "2": 21, "3": 13, "4": 6, "5": 4, "6": 2, "7 to 84": 30}, "modes_that_carry_the_most_heat": [{"branch": 3, "at": "q = (0, 0, 1/9)", "equivalent_wavevectors": 2, "frequency_cm-1": 50, "speed_km_per_s": 6.6, "lifetime_ps": 6.5, "percent_of_heat": 4.2}, {"branch": 1, "at": "q = (1/3, 0, 1/9)", "equivalent_wavevectors": 4, "frequency_cm-1": 42, "speed_km_per_s": 3.1, "lifetime_ps": 11, "percent_of_heat": 3.6}, {"branch": 2, "at": "q = (0, 1/7, 1/9)", "equivalent_wavevectors": 4, "frequency_cm-1": 42, "speed_km_per_s": 3.8, "lifetime_ps": 7.7, "percent_of_heat": 3.0}, {"branch": 3, "at": "q = (0, 1/7, 0)", "equivalent_wavevectors": 2, "frequency_cm-1": 53, "speed_km_per_s": 6.6, "lifetime_ps": 4.4, "percent_of_heat": 3.0}, {"branch": 4, "at": "q = (1/3, 0, 0)", "equivalent_wavevectors": 2, "frequency_cm-1": 65, "speed_km_per_s": 5.4, "lifetime_ps": 4.0, "percent_of_heat": 2.9}, {"branch": 1, "at": "q = (1/3, 1/7, 1/9)", "equivalent_wavevectors": 8, "frequency_cm-1": 48, "speed_km_per_s": 3.0, "lifetime_ps": 4.4, "percent_of_heat": 2.4}, {"branch": 2, "at": "q = (0, 1/7, 0)", "equivalent_wavevectors": 2, "frequency_cm-1": 29, "speed_km_per_s": 3.8, "lifetime_ps": 9.6, "percent_of_heat": 2.2}, {"branch": 3, "at": "q = (0, 1/7, 1/9)", "equivalent_wavevectors": 4, "frequency_cm-1": 70, "speed_km_per_s": 6.1, "lifetime_ps": 1.9, "percent_of_heat": 1.9}], "heat_capacity_weighted_anharmonic_linewidth_percent_of_frequency": 5.4, "cubic_forces_at_classical_thermal_displacements_percent_of_harmonic": 20, "four_phonon_percent_of_heat_carrying_phonons_scattering": 18, "tunnelling_percent_of_conductivity": 33}, "structure": {"cell": {"a": 10.4, "b": 6.209, "c": 4.966}, "sites": [["Na", "4a", 0, 0, 0], ["Fe", "4c", 0.2143, 0.25, 0.4819], ["P", "4c", 0.3928, 0.25, 0.94], ["O", "4c", 0.0322, 0.25, 0.6647], ["O", "4c", 0.3889, 0.25, 0.2475], ["O", "8d", 0.1777, 0.5531, 0.3129]], "relaxed_in": "r²SCAN+U (U = 2.5 eV on Fe)", "starting_structure": "a measured one from the Crystallography Open Database"}, "ground_state": {"method": "r²SCAN+U", "program": "dft", "energy_above_hull_meV_per_atom": 7, "magnetic_order": "antiferromagnetic"}, "notes_on_the_results": {"notes": ["Those differ slightly, which adds to the error of any difference between the runs, and can by itself fail a check.", "The conductivity would be 17% higher without four-phonon scattering, and unchanged in the relaxation-time approximation.", "Our own correction for the longest sound waves, which phono3py's mesh samples poorly, gives 9% of the conductivity.", "The grains' walls are taken to scatter every phonon. The conductivity in grains includes 0.68 W/(m K) of tunnelling, which was calculated again with the walls' scattering added to the modes' widths. The values by axis within one grain include tunnelling.", "Tunnelling isn't calculated again for the mean values without four-phonon scattering and with one isotope of each element, but is held at 0.68 W/(m K).", "By the fitted force constants, the lowest optical mode at Γ is 61 cm⁻¹, with 33% of its kinetic energy on Na, 29% on O (21% on O3), 26% on Fe and 12% on P; and the lowest mode of the waves that double the cell, at q = (1/2, 0, 0), is 50 cm⁻¹, moving the atoms mostly along b, with 35% of its kinetic energy on O (21% on O3), 30% on Fe, 17% on P and 17% on Na. A mode can be low because its atoms are heavy, so these shares needn't show which atom is held most loosely.", "At 600 K its phonons are strongly damped. Heat then also shifts their frequencies, which is left out, and can change the value by a third or more.", "A separate calculation of its harmonic spectrum, by frozen waves, found no imaginary mode at its own wavevectors.", "The remaining notes are on the crystal's structure and ground state.", "The crystal lies 7 meV per atom above another structure of this formula, a measured one (COD 4001804) in space group Pnma too but with its atoms arranged differently."]}, "run_times": {"this_property": ["Drawing of randomly displaced supercells: 2 s on 4 vCPUs (AMD EPYC).", "r²SCAN+U single point, 52 runs (spin-polarised): from 27 s (112 atoms, 2 k-points) to 5.0 min (140 atoms, 6 k-points) on 16 vCPUs (AMD EPYC), summing to 63 min.", "r²SCAN+U single point, 2 runs (112 atoms, spin-polarised): 12 min (3 k-points) and 15 min (6 k-points) on 16 vCPUs (AMD EPYC).", "PBEsol+U single point, 2 runs (28 atoms, 36 k-points, spin-polarised): 28 to 35 s each on 4 vCPUs (AMD EPYC).", "PBEsol+U single point (28 atoms, 120 k-points, spin-polarised): 26 s on 16 vCPUs (AMD EPYC).", "PBEsol+U search for the lowest filling of the orbitals (28 atoms, 8 k-points, spin-polarised, light settings): 33 s on 4 vCPUs (AMD EPYC).", "PBEsol+U relaxation (28 atoms, 36 k-points, spin-polarised, 6 steps): 42 s on 16 vCPUs (AMD EPYC).", "PBEsol+U single point with band energies, 2 runs (28 atoms, 120 k-points, spin-polarised): 28 s (bands at 8 k-points) and 40 s (bands at 72 k-points) on 16 vCPUs (AMD EPYC).", "PBEsol+U DFPT permittivity and Born charges with their ground state (28 atoms, 36 k-points, spin-polarised): 6.0 min on 16 vCPUs (AMD EPYC).", "phono3py and FourPhonon, phonon Boltzmann transport with three-phonon scattering and randomly sampled four-phonon processes, after a fit of force constants to given forces (28 atoms, 189 three-phonon q-points): 5.6 min on 16 vCPUs (AMD EPYC).", "Together these used 28 vCPU-hours."]}}